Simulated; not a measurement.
{"formula": "Rb2PbCeS4", "space_group": "P2/m", "property": "orbital make-up of the electronic states", "method": {"name": "r²SCAN+rVV10, with Löwdin's projections of the states", "program": "our DFT code", "known_error": "In our tests on 61 crystals, our DFT code and VASP agreed within 0.05 eV on a centre and 1 point on a share nine times in ten, but another choice of orbitals often changes a share by 10 to 60% of itself, and typically moves a centre by 0.1 eV, or by 0.3 for an early metal's d and 0.7 for a metal's p."}, "notes": ["Our DFT code projects the states on free atoms' orbitals, made orthogonal by Löwdin's method, and our own script averages over energy, so counts and shares are approximate.", "A shell's centre is the mean energy of the middle 80% of its filled states, over all its element's atoms, and its marks are the means around their 10% and 90% points. Its count includes its share of the bonds, so a formally empty shell has one too.", "Energies are from the valence-band top, and states are counted down to −12 eV, or −17 for Rb 4p, Pb 6s, Pb 6p, Ce 5d and S 3p. A shell may have gaps between its marks, so its centre is a mean and needn't be a level. Weight in a distant band can pull a mark far out, and the centre too.", "The shares of the highest filled and the lowest empty state are means over any states that are degenerate with them. Those within 0.3 eV can differ, since a flatter band nearby can outweigh that state.", "The rest of the states lies in shells that aren't named, such as most elements' outer s, or in no orbital, as between the atoms. Most metals' empty p shells aren't projected on, so their neighbours' counts and shares take in part of that weight.", "The d shell of Ce is wide enough to take in part of the neighbours' states, so its weight in the filled states can be too high.", "These states are calculated without spin–orbit coupling, which would split Ce 4f, Pb 6p and Rb 4p.", "The remaining notes are on the crystal's structure and ground state.", "r²SCAN leaves the 4f electron of trivalent Ce at the Fermi level, which can make an insulator a metal. A partly filled 4f shell has several states in r²SCAN, and a calculation can end in one that is up to 0.1 eV per atom above the lowest.", "Without spin–orbit coupling, the gap in r²SCAN+rVV10 of a compound of Pb, Bi or Po can be far wider than the real one, as it is in PbTe and Bi₂Te₃.", "With spin–orbit coupling a gap in r²SCAN+rVV10 is usually too narrow, so it needn't be nearer the real one than the gap without."], "caution": "The crystal's structure or ground state is in some doubt; see the notes after the results.", "values": {"filled_shells": {"Rb 4p": {"electrons_per_atom": 6.0, "centre_eV": -10.65, "lower_mark_eV": -11.3, "upper_mark_eV": -10.2}, "Pb 6s": {"electrons_per_atom": 1.9, "centre_eV": -6.36, "lower_mark_eV": -9.0, "upper_mark_eV": -0.5}, "Pb 6p": {"electrons_per_atom": 1.5, "centre_eV": null, "lower_mark_eV": null, "upper_mark_eV": -1.7}, "Ce 5d": {"electrons_per_atom": 2.1, "centre_eV": null, "lower_mark_eV": null, "upper_mark_eV": -1.2}, "Ce 4f": {"electrons_per_atom": 1.0, "centre_eV": -1.14, "lower_mark_eV": -2.0, "upper_mark_eV": -0.3}, "S 3p": {"electrons_per_atom": 4.8, "centre_eV": -1.81, "lower_mark_eV": -3.1, "upper_mark_eV": -0.8}}, "shares_within_0.3_eV_of_the_valence_band_top_percent": {"S 3p": 62, "Pb 6s": 16, "Ce 4f": 13, "Ce 5d": 5, "the rest": 2}, "shares_within_0.3_eV_of_the_conduction_band_bottom_percent": {"Ce 4f": 97, "S 3p": 2, "the rest": 1}, "shares_of_the_highest_filled_state_percent": {"S 3p": 59, "Ce 4f": 22, "Pb 6s": 16, "the rest": 2}, "shares_of_the_lowest_empty_state_percent": {"Ce 4f": 99, "the rest": 1}}, "structure": {"cell": {"a": 7.334, "b": 4.205, "c": 7.897, "beta": 107.48}, "sites": [["Rb", "1a", 0, 0, 0], ["Rb", "1e", 0.5, 0.5, 0], ["Pb", "1f", 0, 0.5, 0.5], ["Ce", "1g", 0.5, 0, 0.5], ["S", "2m", 0.2592, 0, 0.6999], ["S", "2n", 0.2855, 0.5, 0.3042]], "relaxed_in": "r²SCAN+rVV10", "starting_structure": "a calculated one from the Alexandria database"}, "ground_state": {"method": "r²SCAN+rVV10", "program": "our DFT code", "energy_above_hull_meV_per_atom": 1, "magnetic_order": "none"}, "notes_on_the_results": {"notes": ["Part of Pb 6p lies far down, among the s bands, which pull its lower mark down to −11.7 eV, and can pull its centre too, which comes out at −3.65 eV, so neither is given as a value.", "Part of Ce 5d lies far down, among the s bands, which pull its lower mark down to −11.8 eV, and can pull its centre too, which comes out at −3.54 eV, so neither is given as a value.", "The highest energy at which Rb 4p holds most of the states is −9.95 eV, and the next band begins 2.50 eV above that.", "The remaining notes are on the crystal's structure and ground state.", "Its Ce comes out tetravalent, with no moment, which is doubtful in a compound without N, O, F or Cl: in our tests Ce was trivalent in all 30 such compounds that had a gap and a measured structure, though most of their formulas ask for that. So the real crystal, if it exists, may have moments on Ce, and then a narrower gap or none, whatever the method's usual error."]}, "run_times": {"this_property": ["Our DFT code, r²SCAN+rVV10 single point with density of states (8 atoms, 140 k-points, 832-point k-mesh for the density of states): 15 s on 16 vCPUs (AMD EPYC)."]}}